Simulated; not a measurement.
{"formula": "Fe7Ga3", "space_group": "C2/m", "property": "magnetic moments under pressure", "method": {"name": "r²SCAN, from cells of slightly less and more volume with the shape and atoms relaxed, at 0 K", "program": "dft", "known_error": "In our tests of r²SCAN on three strongly magnetic metals, the net moment's fall with pressure was within 12% of the measured one in two of them, but three times too small in YFe₂, and in 29 crystals whose d ln m/d ln V was 1 or more, another meta-GGA found no magnetic order in half, and typically differed by a factor of two in the rest."}, "notes": ["The remaining notes are on the crystal's structure and ground state.", "r²SCAN puts the magnetic metals Cr, Fe and Co too low in energy beside many of their compounds, so one that has been made can seem unstable, most of all where that element is among its competing phases.", "r²SCAN can give a metal moments that are too large, or that the real one lacks, and can choose the wrong order."], "structure": {"cell": {"a": 13.772, "b": 3.43, "c": 5.352, "beta": 102}, "sites": [["Fe", "2a", 0, 0, 0], ["Fe", "4i", 0.1973, 0, 0.6004], ["Fe", "4i", 0.3992, 0, 0.191], ["Fe", "4i", 0.4028, 0, 0.6968], ["Ga", "2c", 0, 0, 0.5], ["Ga", "4i", 0.1977, 0, 0.1176]], "relaxed_in": "r²SCAN", "starting_structure": "a calculated one from the Open Quantum Materials Database"}, "values": {"log_moment_slope_with_log_volume": 0.71, "hydrostatic_bulk_modulus_GPa": 150}, "ground_state": {"method": "r²SCAN", "program": "dft", "energy_above_hull_meV_per_atom": 18, "magnetic_order": "ferromagnetic"}, "notes_on_the_results": {"notes": ["With 2% less and more volume (steps of 0.02 in ln V), and the shape and atoms relaxed, in the same magnetic order, the pressure changes by +3.12 and −2.87 GPa, which is a bulk modulus of 150 GPa. Each 1% of volume changes a by 0.50%, b by 0.09% and c by 0.43%, and the angles too.", "The integral of the spin density's size, which is 2.02 μB per atom, changes by −1.43% when squeezed and by +1.39% when stretched, so d ln m/d ln V is 0.71. The net moment changes by −0.218 and +0.211 μB per formula unit."]}, "run_times": {"this_property": ["r²SCAN relaxation in a fixed cell, 9 runs (10 atoms, 756 k-points, spin-polarised): from 35 s (2 steps) to 65 s (3 steps) on 16 vCPUs (AMD EPYC), summing to 7.7 min."]}}